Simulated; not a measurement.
{"formula": "La2Ag3Au2", "space_group": "C2/m", "property": "orbital make-up of the electronic states", "method": {"name": "r²SCAN, with Löwdin's projections of the states", "program": "our DFT code", "known_error": "In our tests on 61 crystals, our DFT code and VASP agreed within 0.05 eV on a centre and 1 point on a share nine times in ten, but another choice of orbitals often changes a share by 10 to 60% of itself, and typically moves a centre by 0.1 eV, or by 0.3 for an early metal's d and 0.7 for a metal's p."}, "notes": ["Our DFT code projects the states on free atoms' orbitals, made orthogonal by Löwdin's method, and our own script averages over energy, so counts and shares are approximate.", "A shell's centre is the mean energy of the middle 80% of its filled states, over all its element's atoms, and its marks are the means around their 10% and 90% points. Its count includes its share of the bonds, so a formally empty shell has one too.", "Energies are from the Fermi level, and states are counted down to −12 eV, or −17 for La 5d. A shell may have gaps between its marks, so its centre is a mean and needn't be a level. Weight in a distant band can pull a mark far out, and the centre too.", "Densities of states are of both spins, and are converged to about 5%, except beside narrow peaks and in dips. Those at the Fermi level are averaged over about 0.1 eV, so beside a steep edge they take in its tail.", "The rest of the states lies in shells that aren't named, such as most elements' outer s, or in no orbital, as between the atoms. Most metals' empty p shells aren't projected on, so their neighbours' counts and shares take in part of that weight.", "The d shell of La is wide enough to take in part of the neighbours' states, so its weight in the filled states and at the Fermi level can be too high.", "The f shell of La is empty in the free atom, so its count is mixed in from other states, and its weight in the filled states and at the Fermi level depends much on the projection.", "These states are calculated without spin–orbit coupling, which would split Au 5d."], "values": {"filled_shells": {"La 5d": {"electrons_per_atom": 2.3, "centre_eV": -2.47, "lower_mark_eV": -5.8, "upper_mark_eV": -0.2}, "La 4f": {"electrons_per_atom": 0.2, "centre_eV": -2.64, "lower_mark_eV": -5.6, "upper_mark_eV": -0.2}, "Ag 4d": {"electrons_per_atom": 9.8, "centre_eV": -4.88, "lower_mark_eV": -5.9, "upper_mark_eV": -3.8}, "Au 5d": {"electrons_per_atom": 9.6, "centre_eV": -4.92, "lower_mark_eV": -5.9, "upper_mark_eV": -3.8}}, "states_at_the_fermi_level_per_eV_per_atom": 0.57, "mean_states_per_eV_per_atom_in_ranges_from_the_fermi_level": {"−1.5 to 0 eV": 0.38, "−0.3 to 0 eV": 0.51, "0 to 0.3 eV": 0.59, "0 to 1.5 eV": 0.67}, "shares_at_the_fermi_level_percent": {"La 5d": 59, "La 4f": 5, "Au 5d": 3, "Ag 4d": 3, "the rest": 30}, "states_at_the_fermi_level_per_eV_per_atom_of_its_element": {"La 5d": 1.18, "La 4f": 0.11, "Ag 4d": 0.036, "Au 5d": 0.056}}, "structure": {"cell": {"a": 10.293, "b": 4.554, "c": 7.282, "beta": 107.07}, "sites": [["La", "4i", 0.368, 0, 0.2296], ["Ag", "2a", 0, 0, 0], ["Ag", "4i", 0.1149, 0, 0.4266], ["Au", "4i", 0.3333, 0, 0.787]], "relaxed_in": "r²SCAN", "starting_structure": "a calculated one from the Alexandria database"}, "ground_state": {"method": "r²SCAN", "program": "our DFT code", "energy_above_hull_meV_per_atom": 7, "magnetic_order": "none"}, "notes_on_the_results": {"notes": ["Within 1.5 eV of the Fermi level the density of states, per eV and atom and averaged over about 0.1 eV, is highest (0.96) at the upper end of that range. Within 1.5 eV of the Fermi level it is lowest (0.27) at −1.30 eV."]}, "run_times": {"this_property": ["Our DFT code, r²SCAN single point with density of states (7 atoms, 405 k-points, 2,560-point k-mesh for the density of states): 40 s on 16 vCPUs (AMD EPYC)."]}}